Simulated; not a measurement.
{"fragment": "cyclo[CCCH2CH2CH(O)CH]", "formula": "C6H6O", "face": "Ru(0001)", "about": "Part of a network of reactions for the thermal atomic layer deposition of Ru on itself. The slab was cut from the crystal at rev-vdW-DF2's lattice (a = 2.711, c = 4.276 Å), and is 6.4 Å thick, with its lowest 50% of atoms held. In rev-vdW-DF2's tests of this slab with Cl, CO and an adatom, a finer k-mesh than the energies' moved an energy of adsorption by up to 0.01 eV (0.5%), a wider cell (where the site was the same) by 0.01 eV (0.6%), and more held layers by 0.07 eV (3.3%), where the percentages are of those energies' mean size.", "method": "Plane-wave PAW DFT. rev-vdW-DF2 made the structures and vibrations, from starts that learned potentials proposed, and r²SCAN+rVV10, optB88-vdW and RPBE are single points on those structures. optB88-vdW is close kin to rev-vdW-DF2, so their agreement shows little, and RPBE has no dispersion, so it binds large fragments too weakly. A star marks what is adsorbed. Each fragment is alone in its cell on a clean face, where a film that grows is crowded and rough. Energies are electronic, with no zero-point energy unless they say so. The slab is Ru64, with its lowest 32 atoms held, in a cell of 1.02 nm² by 25 Å, with a dipole correction. Its k-mesh is 2×2 shifted for structures and 3×3 shifted for energies, which are extrapolated from a Gaussian smearing of 0.2 eV. Each energy had a search for lower electronic states. rev-vdW-DF2's also tested for a magnet, and the other methods have spin only where it found one. Free molecules and solids were relaxed in rev-vdW-DF2 too, in cells and meshes of their own, and each method has one cutoff for them and the slab. Atoms count as bonded within 1.22 times the sum of their covalent radii plus 0.1 Å, and hollows of different stacking aren't told apart. Wavenumbers are with the slab held still, so by the reduced mass the stretch of a bond to one of its atoms is too low, by up to about half where that atom is much the lighter.", "search": "The learned potential PET-MAD relaxed 112 starts, which were made by docking it at random sites. It then tried 96 changes to the lowest. Another learned potential relaxed 144 more starts. DFT relaxed 3 of the proposed structures.", "known_errors": ["Against 9 binding energies of H, O and small molecules on Ru, Rh and Ir, derived from measurements, the mean absolute error was 0.33 eV (29% of the mean size) in rev-vdW-DF2, 0.49 (43%) in r²SCAN+rVV10, 0.33 (29%) in optB88-vdW and 0.29 (25%) in RPBE. In rev-vdW-DF2, all of them were too strong. RPBE's error is mostly that of NH₃ and two alkanes, which it binds too weakly or not at all. In rev-vdW-DF2, 7 differences between them of over 0.2 eV (0.61 on average) were 25% off, and 100% had the right sign. So rev-vdW-DF2 missed our pass mark (0.2 eV and 25%, with differences under 50% off and 85% right in sign). Trends between faces are barely tested. No measured case had a halogen, a precursor or a large ligand, or was on Mo or a compound.", "A random 75 early fragments were searched again, about three times as hard and from another seed. In rev-vdW-DF2 that found a state over 0.1 eV lower (3% of a mean formation energy) in 6 of them, by at most 0.8 eV. The larger ones among them had had about 50 to 65 starts on PET-MAD, where later ones have 112."], "first_starts_that_became_something_else_on_PET-MAD": {"cyclo[C(O)CH2CH2CCCH]* + H*": 18, "[C]1[C][CH]2[O][CH]2[CH2][CH2]1*": 7, "cyclo[C(C)CH2CH2CH(O)CH]*": 2, "cyclo[CCCCH(O)CH2CH2]* + H*": 1}, "formation_energy_eV": {"reaction": "H2O(g) + 6 CH4(g) → cyclo[CCCH2CH2CH(O)CH]* + 10 H2(g)", "rev-vdW-DF2": 5.37, "r²SCAN+rVV10": 5.95, "optB88-vdW": 5.48, "RPBE": 7.99, "range": "2.62 eV, 42% of their mean size (0.58 eV without RPBE)", "signs": "agree"}, "in_rev-vdW-DF2": {"bonded": "O to 2 Ru; C to 1 Ru; C to 3 Ru (×2)", "bonds_to_the_slab_Å": {"O1–Ru(s)": [2.1, 2.16], "C4–Ru(s)": [2.21], "C6–Ru(s)": [1.99, 2.2, 2.23], "C7–Ru(s)": [2.13, 2.14, 2.38]}, "own_bonds_Å": {"O1–C2": 1.46, "C2–C4": 1.52, "C4–C6": 1.44, "C6–C7": 1.46, "C7–C8": 1.52, "C2–C11": 1.54, "C8–C11": 1.57}, "bader_charge_e": -1.16, "bader_charges_e": {"O1": -0.97, "C2": 0.45, "C4": -0.12, "C6": -0.41, "C7": -0.33, "C8": 0.05, "C11": 0.03}, "work_function_eV": {"clean": 5.3, "with_it": 4.34}, "d_band_centre_of_the_bonded_atoms_when_clean_eV": -1.46, "largest_move_of_a_slab_atom_Å": 0.19, "wavenumbers_cm-1": "92 117 168 198 234 295 312 375 427 482 506 619 624 745 777 781 806 834 904 911 974 1010 1040 1145 1158 1174 1209 1244 1266 1295 1301 1412 1426 2927 2943 2954 2982 2998 3034", "poses_and_their_eV_above_it_on_the_structures_mesh": [["O to 2 Ru; C to 1 Ru; C to 3 Ru (×2)", 0.0], ["O to 2 Ru; C to 1 Ru; C to 2 Ru (×2)", 0.04], ["O to 1 Ru; C to 1 Ru; C to 3 Ru (×2)", 0.35]], "structure_Å": "O1 0.00 0.00 1.64; C2 0.89 0.29 2.75; H3 0.43 1.10 3.33; C4 2.25 0.68 2.18; H5 2.94 1.21 2.84; C6 2.72 -0.44 1.40; C7 2.35 -1.84 1.60; C8 1.96 -2.10 3.04; H9 1.50 -3.09 3.15; H10 2.90 -2.11 3.63; C11 1.01 -0.99 3.60; H12 -0.01 -1.40 3.70; H13 1.34 -0.70 4.61; Ru(s) 1.04 -1.09 0.09; Ru(s) -0.23 1.30 0.01; Ru(s) 2.48 1.30 0.08; Ru(s) 4.02 -1.12 0.06; Ru(s) 2.47 -3.35 0.09"}, "run_times": ["a search for a fragment's poses with the learned potential PET-MAD (77 atoms): 391 s on 16 vCPUs (AMD EPYC).", "relaxations with a learned potential, and not DFT (77 atoms): 20 s on one shared H100.", "rev-vdW-DF2 relaxation of a slab, 4 runs (64 to 77 atoms): 29 to 102 s each on 16 vCPUs (AMD EPYC).", "rev-vdW-DF2 single point on a slab, with a search for lower electronic states, 4 runs (64 to 77 atoms): 18 to 319 s each on 16 vCPUs (AMD EPYC).", "r²SCAN+rVV10 single point on a slab, with a search for lower electronic states, 2 runs (64 to 77 atoms): 115 to 120 s each on 16 vCPUs (AMD EPYC).", "optB88-vdW single point on a slab, with a search for lower electronic states, 2 runs (64 to 77 atoms): 35 to 81 s each on 16 vCPUs (AMD EPYC).", "RPBE single point on a slab, with a search for lower electronic states, 2 runs (64 to 77 atoms): 31 to 45 s each on 16 vCPUs (AMD EPYC).", "rev-vdW-DF2 force constants of an adsorbate by finite differences in the DFT code, 3 runs (77 atoms): 306 to 386 s each on 16 vCPUs (AMD EPYC)."]}